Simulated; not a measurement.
{"formula": "Ho2MgGe2", "space_group": "P4/mbm", "property": "Bader charges", "method": {"name": "r²SCAN, with Bader's analysis of the density", "program": "our DFT code", "known_error": "In our tests on ten compounds of lanthanides with 4f in the core, our DFT code's charge on the lanthanide was 0.03 to 0.08 e higher than VASP's, and no other element's differed by more."}, "notes": ["A Bader charge is not an oxidation state: in a salt it's usually smaller, and in an alloy it also counts how the atoms share the space.", "Our own script averages the atoms' charges, and gives any maximum of the density on a bond between two like atoms of a non-metal or metalloid to those atoms.", "Electrons between the atoms, as in an electride, count as an atom's unless the density has a maximum there.", "The remaining notes are on the crystal's structure and ground state.", "Ho is calculated as trivalent, with its 4f electrons held in the core, so their moment and levels are left out. Its PAW file is pslibrary's, regenerated with an added f projector that was set by agreement with VASP."], "values": {"mean_charges_e": {"Ho": 1.4, "Mg": 1.04, "Ge": -1.92}, "mean_basin_volumes_Å3": {"Ho": 18.4, "Mg": 11.9, "Ge": 30.3}}, "structure": {"cell": {"a": 7.206, "c": 4.207}, "sites": [["Ho", "4g", 0.1776, 0.6776, 0], ["Mg", "2b", 0, 0, 0.5], ["Ge", "4h", 0.3767, 0.8767, 0.5]], "relaxed_in": "r²SCAN", "starting_structure": "a calculated one from the Materials Project"}, "ground_state": {"method": "r²SCAN", "program": "our DFT code", "energy_above_hull_meV_per_atom": 0, "magnetic_order_without_4f_moments": "none"}, "run_times": {"this_property": ["Our DFT code, r²SCAN single point with Bader charges (10 atoms, 400 k-points): 42 s on 4 vCPUs (AMD EPYC)."]}}